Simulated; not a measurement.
{"formula": "EuSbO2Br", "space_group": "Cmcm", "property": "band gap", "method": {"name": "HSE06, without phonons or spin–orbit coupling", "program": "our DFT code", "known_error": "In our tests on three rock-salt chalcogenides of divalent europium, HSE06's gap was 1 to 1.5 eV narrower than the measured one, and we have no test on its other compounds."}, "notes": ["The least direct gap is taken within one spin.", "With divalent europium this gap depends on the code: VASP's is usually about 0.3 eV narrower than our DFT code's.", "HSE06's band edges were sought on its k-mesh, at points where the ground state's bands lie at or near their edges, and where its own levels pointed to a narrower gap. So a place that symmetry doesn't fix is usually taken from those bands, and is only rough.", "HSE06 with spin–orbit coupling isn't set up here for magnets.", "Spin–orbit coupling, which is left out, may change this gap.", "Coordinates of k are in the reciprocal axes of the conventional cell.", "The remaining notes are on the crystal's structure and ground state.", "r²SCAN can make the volume of a compound of divalent Eu 5% too small.", "r²SCAN puts europium's filled 4f states too high, so the real gap may be much wider than r²SCAN's.", "The ground state's two gaps alone don't show whether spin–orbit coupling has inverted the bands.", "r²SCAN can choose the wrong magnetic order, or give one to a crystal that really has none."], "caution": "The crystal's structure or ground state is in some doubt; see the notes after the results.", "structure": {"cell": {"a": 5.708, "b": 12.542, "c": 5.494}, "sites": [["Eu", "4c", 0, 0.1134, 0.25], ["Sb", "4c", 0, 0.4257, 0.25], ["O", "8e", 0.2752, 0, 0], ["Br", "4c", 0, 0.7559, 0.25]], "relaxed_in": "r²SCAN", "starting_structure": "a calculated one, made by putting other elements into a structure from the Materials Project or the Crystallography Open Database and relaxing it with the learned potential PET-OMat"}, "values": {"band_gap_eV": 2.32, "gap_type": "indirect, but nearly direct", "valence_top_at": "near k = (0, 0, 0.33)", "conduction_bottom_at": "near k = (0.3, 0, 0)", "least_direct_gap_eV": 2.34, "least_direct_gap_at": "near k = (0.3, 0, 0)", "band_gap_with_spin_orbit_eV": null}, "ground_state": {"method": "r²SCAN", "program": "our DFT code", "energy_above_hull_meV_per_atom": 0, "band_gap_eV": 0.49, "band_gap_with_spin_orbit_eV": 0.25, "magnetic_order": "ferromagnetic"}, "notes_on_the_results": {"notes": ["Both edges belong to the majority spin.", "The remaining notes are on the crystal's structure and ground state.", "Going by its formulas, the lowest mixture of competing phases holds more trivalent Eu than the crystal does. r²SCAN binds that ion too weakly, and so puts the crystal too low against that mixture."]}, "run_times": {"this_property": ["Our DFT code, HSE06 single point with band energies (10 atoms, 36 k-points, bands at 8 k-points, spin-polarised): 15 s on 16 vCPUs (AMD EPYC)."]}}